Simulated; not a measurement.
{"formula": "Ag2InGaO4", "space_group": "P-3m1", "property": "Seebeck coefficient against doping and temperature", "of": {"carriers": "electrons"}, "method": {"name": "Boltzmann equation at a constant relaxation time, on r²SCAN's bands with spin–orbit coupling", "program": "The DFT code and BoltzTraP2 26.3.1", "known_error": "In our tests on 18 doped crystals with gaps under 1 eV in r²SCAN, it missed 76 measured coefficients by 24 μV/K in the median, and nine in ten by under 100. Our checks add no k-points between the lines that a note describes, so a value can occasionally be off by several times what they show, above all where many bands cross near an edge, as in a supercell."}, "notes": ["Each mass is that of one parabolic band with as many electrons and the same conductivity or Seebeck coefficient. Those are of the electrons alone, and count the undoped crystal's own among them.", "The values without an axis are for grains of all orientations side by side.", "While one sign of carrier conducts, the coefficient depends on how the relaxation time changes with energy, and not on its length. The second set of values has scattering in proportion to the density of states, which in doped crystals missed measurements by more, nearly always falling short, and sometimes had the wrong sign.", "The highest power factor is sought among the dopings of 10¹⁷ to 10²¹ per cm³ that give the coefficient the carriers' own sign, and leave the Fermi level within 0.5 eV of the gap.", "Doping only moves the Fermi level in the static crystal's bands, which is crude at 10²¹ per cm³. Phonon drag and polarons are left out, and whether the crystal can be so doped or so heated isn't calculated.", "The remaining notes are on the crystal's structure and ground state.", "r²SCAN puts Cu's and Ag's filled d levels too high, so such a compound's gap is typically 0.8 to 1.5 eV too narrow, and can close."], "caution": "Some of these results are doubtful; see the notes after them.", "structure": {"cell": {"a": 3.129, "c": 12.581}, "sites": [["Ag", "2d", "1/3", "2/3", 0.2575], ["In", "1a", 0, 0, 0], ["Ga", "1b", 0, 0, 0.5], ["O", "2d", "1/3", "2/3", 0.0915], ["O", "2d", "1/3", "2/3", 0.4242]], "relaxed_in": "r²SCAN", "starting_structure": "a calculated one from the Open Quantum Materials Database"}, "values": {"net_doping_per_cm3": [1e+18, 1e+19, 1e+20, 1e+21], "seebeck_coefficient_microvolt_per_K": {"300 K": [-352, -168, -49, null], "600 K": [-442, -250, -92, null], "900 K": [-343, -298, -128, null]}, "seebeck_coefficient_with_scattering_by_density_of_states_microvolt_per_K": {"300 K": [-307, -128, -28, null], "600 K": [-394, -203, -57, null], "900 K": [-393, -250, -85, null]}, "seebeck_coefficient_by_axis_microvolt_per_K": {"a": {"300 K": [-352, -167, -47, null], "600 K": [-441, -249, -91, null], "900 K": [-303, -295, -127, null]}, "c": {"300 K": [-353, -168, -50, null], "600 K": [-444, -251, -94, null], "900 K": [-398, -302, -130, null]}}, "conductivity_over_relaxation_time_1e18_per_ohm_m_s": {"300 K": [0.084, 0.83, 7.6, null], "600 K": [0.081, 0.8, 7.5, null], "900 K": [0.15, 0.78, 7.3, null]}, "conductivity_over_relaxation_time_by_axis_1e18_per_ohm_m_s": {"a": {"300 K": [0.071, 0.71, 6.4, null], "600 K": [0.069, 0.68, 6.2, null], "900 K": [0.13, 0.66, 6.1, null]}, "c": {"300 K": [0.11, 1.1, 10, null], "600 K": [0.11, 1.1, 10, null], "900 K": [0.19, 1.0, 9.8, null]}}, "undoped_seebeck_coefficient_microvolt_per_K": {"600 K": -427, "900 K": -268}, "undoped_seebeck_coefficient_with_scattering_by_density_of_states_microvolt_per_K": {"600 K": -650, "900 K": -425}, "undoped_seebeck_coefficient_by_axis_microvolt_per_K": {"a": {"600 K": -339, "900 K": -197}, "c": {"600 K": -557, "900 K": -374}}, "undoped_conductivity_over_relaxation_time_1e18_per_ohm_m_s": {"600 K": 0.0046, "900 K": 0.11}, "undoped_conductivity_over_relaxation_time_by_axis_1e18_per_ohm_m_s": {"a": {"600 K": 0.0041, "900 K": 0.1}, "c": {"600 K": 0.0056, "900 K": 0.13}}, "undoped_carriers_of_each_sign_per_cm3": {"600 K": 4.8e+16, "900 K": 1.2e+18}, "fermi_level_above_the_conduction_band_bottom_eV": {"300 K": [-0.04, 0.04, 0.22, null], "600 K": [-0.14, -0.01, 0.21, null], "900 K": [-0.21, -0.07, 0.19, null]}, "conductivity_mass_in_electron_masses": {"300 K": [0.33, 0.34, 0.37, null], "600 K": [0.35, 0.35, 0.38, null], "900 K": [0.36, 0.36, 0.39, null]}, "seebeck_mass_in_electron_masses": {"300 K": [0.33, 0.33, 0.35, null], "600 K": [0.34, 0.34, 0.35, null], "900 K": [0.34, 0.35, 0.35, null]}, "highest_power_factor_over_relaxation_time_1e10_W_per_m_K2_s": {"300 K": 2.4, "600 K": 6.7, "900 K": 12}, "doping_at_that_power_factor_per_cm3": {"300 K": 2e+19, "600 K": 5e+19, "900 K": 9e+19}, "seebeck_coefficient_at_that_power_factor_microvolt_per_K": {"300 K": -133, "600 K": -134, "900 K": -136}, "gap_of_these_bands_eV": 0.84}, "ground_state": {"method": "r²SCAN", "program": "dft", "energy_above_hull_meV_per_atom": 49, "magnetic_order": "none"}, "notes_on_the_results": {"notes": ["The undoped crystal's own electrons and holes change the coefficient by 10 μV/K or more up to 10¹⁸ per cm³ at 900 K, and the second set's often at heavier doping and lower temperature too. Those values hang on the gap, and on giving electrons and holes the same relaxation time. r²SCAN usually makes a gap too narrow. HSE06 gives these bands a gap of 1.74 eV.", "The bands have a gap of 0.84 eV, against a gap of 0.85 eV without spin–orbit coupling.", "The sums count the calculated bands' states within 1.2 eV of the band edges, with BoltzTraP2's limit on the Fermi function's argument (fd._FD_XMAX) set to 60. For the second set, our script finds the mean squared velocity at each energy in bins of 0.005 meV, on up to eight randomly shifted k-meshes.", "BoltzTraP2 interpolated the bands from 504 k-points that symmetry leaves distinct, and misses further points near the edges by about 1 meV. The crystal's lattice planes lie up to 12.6 Å apart, so each k-point near a band edge was put on a line of 12 across the zone, at right angles to those planes. As a check, the sums were repeated with lines of half as many, and with a Fourier series that is smoother from one line to the next, each time with other random shifts. That changes the given tables of Seebeck coefficients and conductivities by 2% or less, with a coefficient's size taken as at least 86 μV/K and at most 500.", "The undoped values hang on the gap, and the coefficient above all on the assumption that electrons and holes have the same relaxation time. At 600 K they hold only for a perfect crystal, since a real one's defects can outnumber so few carriers. At 300 K so few carriers cross the gap that they aren't given.", "A null Seebeck coefficient at one doping is where the Fermi level would lie over 0.5 eV beyond the gap, which wasn't calculated."]}, "run_times": {"this_property": ["r²SCAN+SOC single point with band energies, 2 runs (8 atoms, 225 k-points): 14 s (bands at 50 k-points) and 2.5 min (bands at 243 k-points) on 4 vCPUs.", "r²SCAN+SOC single point with band energies (8 atoms, 225 k-points, bands at 173 k-points): 3 s on one H100 GPU.", "r²SCAN+SOC single point with band energies (8 atoms, 225 k-points, bands at 84 k-points): 15 s on 16 vCPUs (Intel Xeon).", "BoltzTraP2, band interpolation and Boltzmann transport, 3 runs (8 atoms, 6 bands): from 28 s (345 irreducible k-points) to 32 s (504 irreducible k-points) on 4 vCPUs (AMD EPYC), summing to 88 s.", "Together these used 21 vCPU-minutes and 3 s of an H100."]}}